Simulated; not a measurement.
{"formula": "ErZn12", "space_group": "I4/mmm", "property": "surface energy and work function", "of": {"face": "(1 0 1)", "terminations": ["Zn, with 4 Zn at 0.64 Å beneath it as cut", "Zn, with ErZn4 at 1.25 Å beneath it as cut"]}, "method": {"name": "r²SCAN on a slab", "program": "our DFT code", "known_error": "In our r²SCAN tests, work functions were 0.2 eV too low on average and up to 0.7 (37 faces of 16 crystals), and five elements' mean surface energies within 21% of measurement; compounds' are untested."}, "notes": ["The surface stress is rough: in our test on one face of a metal, it went from 0.8 to 1.9 N/m with the mesh and the thickness.", "The cut breaks 45.3 Zn–Zn (2.54 to 3.13 Å) and 15.9 Er–Zn (3.09 to 3.34 Å) bonds per nm², for the two new faces together.", "The slab's two sides differ, so its energy and stress are their means, and any pair of numbers is in the order of the terminations.", "The slab is bare and stoichiometric. A learned potential (PET-OMat) chose its cut and starting positions, from which r²SCAN relaxed it, with its middle held. A reconstruction may have been missed, and no other thickness was tried.", "The remaining notes are on the crystal's structure and ground state.", "Er is calculated as trivalent, with its 4f electrons held in the core, so their moment and levels are left out. Its PAW file is pslibrary's, regenerated with an added f projector that was set by agreement with VASP."], "structure": {"cell": {"a": 8.725, "c": 5.112}, "sites": [["Er", "2a", 0, 0, 0], ["Zn", "8f", 0.25, 0.25, 0.25], ["Zn", "8i", 0.354, 0, 0], ["Zn", "8j", 0.2831, 0.5, 0]], "relaxed_in": "r²SCAN", "starting_structure": "a measured one from the Crystallography Open Database", "slab": {"atoms": 39, "thickness_A": 13.2, "surface_cell": {"a": 6.68, "b": 6.68, "gamma": 81.6}}}, "values": {"mean_surface_energy_J_per_m2": 1.08, "work_function_eV": [4.44, 4.1], "mean_tensile_surface_stress_averaged_over_directions_N_per_m": 0.7, "outer_atoms_move_out_from_slab_middle_A": [{"Zn": -0.45}, {"Zn": -0.43}]}, "ground_state": {"method": "r²SCAN", "program": "our DFT code", "energy_above_hull_meV_per_atom": 0, "magnetic_order_without_4f_moments": "none"}, "notes_on_the_results": {"notes": ["Another cut of this face gives 1.11 J/m², as the mean of its two sides."]}, "run_times": {"this_property": ["The learned potential PET-OMat, first guess at the structure, which DFT may not use (13 atoms): 9 s on 4 vCPUs (Intel Xeon).", "The learned potential PET-OMat, screening and relaxations of candidate slabs, 3 runs (at most 112 atoms): from 86 s (1 face) to 8.3 min (12 faces) on 16 vCPUs (AMD EPYC), summing to 11 min.", "Our DFT code, r²SCAN relaxation in a fixed cell, 2 runs (cell with vacuum, 5 steps): 6 s (39 atoms, 36 k-points) and 10 s (78 atoms, 20 k-points) on one H100 GPU.", "Our DFT code, r²SCAN relaxation in a fixed cell, 6 runs (cell with vacuum): from 58 s (26 atoms, 64 k-points, 4 steps) to 6.6 min (78 atoms, 18 k-points, 5 steps) on 16 vCPUs, summing to 15 min.", "Our DFT code, r²SCAN single point, 2 runs: 82 s (13 atoms, 1,215 k-points) and 5.3 min (39 atoms, 81 k-points, cell with vacuum) on 4 vCPUs (Intel Xeon 6975P-C).", "Our DFT code, r²SCAN single point, 12 runs: from 16 s (13 atoms, 11×11×11 k-mesh) to 5.8 min (78 atoms, 45 k-points, cell with vacuum) on 16 vCPUs, summing to 27 min.", "Our DFT code, r²SCAN single point (26 atoms, 630 k-points): 6 s on one H100 GPU.", "Together these used 15 vCPU-hours and 23 s of an H100.", "These runs were for 8 cuts of its faces together."]}}